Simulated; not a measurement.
{"formula": "ScMgPtZn", "space_group": "F-43m", "property": "orbital make-up of the electronic states", "method": {"name": "r²SCAN, with Löwdin's projections of the states", "program": "our DFT code", "known_error": "In our tests on 61 crystals, our DFT code and VASP agreed within 0.05 eV on a centre and 1 point on a share nine times in ten, but another choice of orbitals often changes a share by 10 to 60% of itself, and typically moves a centre by 0.1 eV, or by 0.3 for an early metal's d and 0.7 for a metal's p."}, "notes": ["Our DFT code projects the states on free atoms' orbitals, made orthogonal by Löwdin's method, and our own script averages over energy, so counts and shares are approximate.", "A shell's centre is the mean energy of the middle 80% of its filled states, over all its element's atoms, and its marks are the means around their 10% and 90% points. Its count includes its share of the bonds, so a formally empty shell has one too.", "In our tests against measurement (in arXiv:1505.05245 and arXiv:2007.11150), r²SCAN put the d states of Zn and Cd 1.6 to 3.2 eV too high.", "Energies are from the Fermi level, and states are counted down to −12 eV, or −17 for Sc 3d and Zn 3d. A shell may have gaps between its marks, so its centre is a mean and needn't be a level. Weight in a distant band can pull a mark far out, and the centre too.", "Densities of states are of both spins, and are converged to about 5%, except beside narrow peaks and in dips. Those at the Fermi level are averaged over about 0.1 eV, so beside a steep edge they take in its tail.", "The d shell of Sc is wide enough to take in part of the neighbours' states, so its weight in the filled states and at the Fermi level can be too high.", "These states are calculated without spin–orbit coupling, which would split Pt 5d."], "caution": "Some of these results are doubtful; see the notes after them.", "structure": {"cell": {"a": 6.473}, "sites": [["Sc", "4a", 0, 0, 0], ["Mg", "4b", 0.5, 0.5, 0.5], ["Pt", "4c", 0.25, 0.25, 0.25], ["Zn", "4d", 0.75, 0.75, 0.75]], "relaxed_in": "r²SCAN", "starting_structure": "a calculated one from the Open Quantum Materials Database"}, "values": {"filled_shells": {"Sc 3d": {"electrons_per_atom": 2.2, "centre_eV": -2.18, "lower_mark_eV": -5.0, "upper_mark_eV": -0.2}, "Pt 5d": {"electrons_per_atom": 9.2, "centre_eV": -3.51, "lower_mark_eV": -4.4, "upper_mark_eV": -2.5}, "Zn 3d": {"electrons_per_atom": 10.0, "centre_eV": -7.56, "lower_mark_eV": -7.6, "upper_mark_eV": -7.5}}, "states_at_the_fermi_level_per_eV_per_atom": 0.48, "mean_states_per_eV_per_atom_in_ranges_from_the_fermi_level": {"−1.5 to 0 eV": 0.46, "−0.3 to 0 eV": 0.48, "0 to 0.3 eV": 0.49, "0 to 1.5 eV": 0.36}, "shares_at_the_fermi_level_percent": {"Sc 3d": 50, "Pt 5d": 10, "Zn 3d": 1, "the rest": 40}, "states_at_the_fermi_level_per_eV_per_atom_of_its_element": {"Sc 3d": 0.95, "Pt 5d": 0.19, "Zn 3d": 0.011}}, "ground_state": {"method": "r²SCAN", "program": "our DFT code", "energy_above_hull_meV_per_atom": 32, "magnetic_order": "none"}, "notes_on_the_results": {"notes": ["Within 1.5 eV of the Fermi level the density of states, per eV and atom and averaged over about 0.1 eV, is highest (0.59) at −0.65 eV. It stays above half of that from −1.38 to +0.62 eV. Within 1.5 eV of the Fermi level it is lowest (0.18) at +0.80 eV.", "The rest of the states lies in shells that aren't named, such as most elements' outer s, or in no orbital, as between the atoms. At the Fermi level it is so large that the named shells are a poor description. Most metals' empty p shells aren't projected on, so their neighbours' counts and shares take in part of that weight."]}, "run_times": {"this_property": ["Our DFT code, r²SCAN single point with density of states (4 atoms, 10×10×10 k-mesh, 18×18×18 k-mesh for the density of states): 19 s on 4 vCPUs (AMD EPYC)."]}}